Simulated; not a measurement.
{"material": "amorphous Al₀.₆Si₀.₄O₁.₂₄N₀.₃₁ on GaN", "family": "amorphous insulators on GaN and silicon carbide", "design": {"channel": "GaN", "host": "Al", "guest": "Si", "share": 0.4, "nitrogen": 0.2}, "what": "one cell of amorphous Al₀.₆Si₀.₄O₁.₂₄N₀.₃₁", "formula": "Al29N15O59Si19", "method": "Quenched from the melt with the learned potential PET-MAD, which also gave the vibrations, and relaxed with its cell in r²SCAN (our DFT code). The gap with vibrations is from one snapshot, so its difference from the gap at rest is noisy. A gap is at Γ. It passes over one filled level for every 20 anions, and up to as many empty ones that are spread over fewer than ten atoms. The optical permittivity is from r²SCAN in VASP.", "check_against_measurements": {"summary": "Barriers for holes were compared with 18 photoemission values from three groups, mostly of simple oxides on GaN. A change of insulator within one group's values was 0.63 eV off, against 1.03 eV for predicting no change, but among the metal oxides alone it was hardly better than predicting no change. Barriers for electrons failed the same check (1.6 eV off, no better than no change), and oxynitrides, the interface's own dipole and the other properties are unchecked.", "properties": {"barrier for holes": {"bar": "missed, with an error in a change of 0.63 eV, where 0.5 was allowed and predicting no change gives 1.03", "least_change_taken_as_resolved": "0.65 eV"}}, "failed": {"barrier for electrons": "an error in a change of 1.63 eV, against a bar of 0.50 and 1.60 for predicting no change"}}, "known_limit": "Against 12 measured cases on GaN and SiC, ten of this method's conduction edges were within about 0.8 eV, as often high as low. MgO's was about 3 eV too low, and that of an oxide of Al and Ti 1.5 eV too high. So a change in the barrier for electrons between insulators was no better than predicting none.", "caveats": ["By our own rule, a cell is partly crystallised if its cations' strongest Bragg peak is over half a perfect crystal's. Glassy ones have 0.15 to 0.4 of it, and some lie between.", "The hybrid's gaps of these glasses can miss those of real films by about 2 eV either way. Silica's is 9.9 eV against a measured 8.9 (Afanas'ev and Stesmans, 2000), and MgO's barriers on GaN are 2.3 eV for holes and 0.1 for electrons, against a measured 1.2 and 2.8 (Supardan and colleagues, 2019)."], "quench_ps": 13.8, "partly_crystallised": false, "density_g_cm3": 2.394, "optical_permittivity_zz": 2.494, "gap_ev": {"r2scan": 3.931, "hse06": 4.96, "dielectric_dependent_pbe0": 7.15, "dielectric_dependent_pbe0_with_vibrations": 6.66}, "cations": {"Al": {"anions_around": 4.0, "median_bond_angstrom": 1.823}, "Si": {"anions_around": 4.053, "median_bond_angstrom": 1.647}}, "largest_force_left_ev_angstrom": 0.023, "structure_from_learned_potential": {"lattice_angstrom": [[11.979, 0.0, 0.0], [0.0, 11.979, 0.0], [0.0, 0.0, 11.979]], "sites_fractional": [["O", 0.0952, 0.5921, 0.3769], ["O", 0.7137, 0.267, 0.0209], ["O", 0.2571, 0.073, 0.0883], ["O", 0.8672, 0.0602, 0.9997], ["Al", 0.2286, 0.2636, 0.332], ["O", 0.8838, 0.9854, 0.214], ["Al", 0.5707, 0.0102, 0.3957], ["O", 0.8803, 0.8395, 0.0628], ["Al", 0.1209, 0.1255, 0.1326], ["N", 0.3, 0.6003, 0.2972], ["O", 0.7194, 0.9977, 0.361], ["O", 0.2788, 0.6725, 0.8153], ["Si", 0.9544, 0.6663, 0.7631], ["N", 0.3402, 0.0682, 0.6461], ["Al", 0.2143, 0.0673, 0.7424], ["O", 0.1834, 0.144, 0.8551], ["Al", 0.1069, 0.4302, 0.7036], ["Al", 0.3062, 0.7154, 0.9598], ["Al", 0.2425, 0.1126, 0.5303], ["Al", 0.2365, 0.881, 0.3603], ["Si", 0.5261, 0.1208, 0.8643], ["O", 0.9407, 0.4696, 0.9652], ["Si", 0.9186, 0.9688, 0.0818], ["Al", 0.2123, 0.9303, 0.0614], ["O", 0.7649, 0.8154, 0.5086], ["Al", 0.178, 0.2683, 0.9257], ["Si", 0.0254, 0.7032, 0.3523], ["O", 0.0143, 0.2446, 0.4737], ["Al", 0.1154, 0.6129, 0.1095], ["O", 0.1031, 0.2479, 0.0498], ["O", 0.4884, 0.6425, 0.4411], ["Al", 0.7658, 0.1474, 0.9412], ["O", 0.7368, 0.4828, 0.9795], ["N", 0.0071, 0.7178, 0.2018], ["O", 0.3943, 0.4549, 0.4603], ["O", 0.131, 0.3945, 0.8681], ["Si", 0.8444, 0.5701, 0.9711], ["Al", 0.3417, 0.5321, 0.7334], ["N", 0.0937, 0.2155, 0.2614], ["O", 0.4059, 0.8415, 0.5819], ["O", 0.4996, 0.5007, 0.2751], ["O", 0.9733, 0.8702, 0.57], ["Si", 0.5958, 0.3109, 0.0833], ["Al", 0.505, 0.4398, 0.5647], ["N", 0.5118, 0.1911, 0.1162], ["O", 0.6159, 0.4088, 0.4631], ["O", 0.3213, 0.2826, 0.9783], ["N", 0.0237, 0.5431, 0.7625], ["O", 0.4345, 0.7762, 0.9743], ["O", 0.0415, 0.7671, 0.7847], ["O", 0.512, 0.395, 0.0167], ["Al", 0.2727, 0.3847, 0.514], ["Si", 0.5184, 0.78, 0.0792], ["O", 0.5003, 0.257, 0.8585], ["O", 0.8645, 0.1702, 0.3224], ["O", 0.6022, 0.6762, 0.0705], ["N", 0.6666, 0.4063, 0.1726], ["O", 0.8798, 0.6897, 0.6534], ["N", 0.1233, 0.4782, 0.18], ["Si", 0.4673, 0.1868, 0.2562], ["Si", 0.4267, 0.3556, 0.9181], ["Al", 0.7189, 0.8417, 0.3764], ["Si", 0.793, 0.0688, 0.2682], ["N", 0.063, 0.9776, 0.1061], ["Si", 0.8849, 0.7709, 0.546], ["O", 0.2251, 0.9092, 0.7194], ["Al", 0.5991, 0.4064, 0.315], ["O", 0.0301, 0.046, 0.3975], ["O", 0.3482, 0.7952, 0.364], ["N", 0.2343, 0.8555, 0.1997], ["O", 0.0313, 0.3117, 0.6764], ["O", 0.4829, 0.0569, 0.2887], ["O", 0.9111, 0.3375, 0.1522], ["O", 0.8637, 0.655, 0.8693], ["Si", 0.4182, 0.5553, 0.3664], ["O", 0.5526, 0.2609, 0.3351], ["Al", 0.3703, 0.1555, 0.0412], ["Al", 0.0628, 0.9334, 0.4805], ["Al", 0.4593, 0.7807, 0.4584], ["Si", 0.3183, 0.7286, 0.2232], ["O", 0.7766, 0.1962, 0.8105], ["N", 0.24, 0.4552, 0.6433], ["O", 0.1033, 0.6054, 0.9669], ["Al", 0.595, 0.0459, 0.0934], ["Si", 0.017, 0.2023, 0.6044], ["N", 0.0887, 0.8308, 0.3677], ["Al", 0.7889, 0.1807, 0.6722], ["O", 0.7212, 0.228, 0.5603], ["O", 0.5706, 0.8632, 0.4064], ["Al", 0.052, 0.3425, 0.1607], ["O", 0.4219, 0.0698, 0.934], ["O", 0.7828, 0.7799, 0.2605], ["O", 0.2162, 0.8411, 0.9436], ["Al", 0.4754, 0.1419, 0.6281], ["Si", 0.9961, 0.17, 0.3621], ["O", 0.9223, 0.696, 0.4362], ["Al", 0.6005, 0.2547, 0.4909], ["O", 0.6313, 0.0806, 0.9481], ["N", 0.8207, 0.6191, 0.1019], ["Si", 0.8633, 0.7398, 0.1585], ["O", 0.9145, 0.1248, 0.6348], ["O", 0.4942, 0.2888, 0.5949], ["Si", 0.0526, 0.5046, 0.894], ["O", 0.7047, 0.099, 0.1737], ["Al", 0.1802, 0.7896, 0.8043], ["O", 0.4462, 0.7488, 0.1899], ["O", 0.5706, 0.9043, 0.0971], ["O", 0.3703, 0.4563, 0.8574], ["Al", 0.6725, 0.5578, 0.1], ["N", 0.2245, 0.9612, 0.4919], ["O", 0.5529, 0.0875, 0.7392], ["Al", 0.0774, 0.8602, 0.2152], ["Al", 0.7974, 0.3765, 0.0829], ["O", 0.2576, 0.6715, 0.0978], ["O", 0.471, 0.5305, 0.6678], ["O", 0.1261, 0.1166, 0.627], ["Si", 0.3113, 0.9299, 0.6075], ["O", 0.3405, 0.2316, 0.2407], ["N", 0.2766, 0.2375, 0.4702], ["O", 0.2035, 0.4065, 0.3749], ["O", 0.545, 0.1042, 0.502], ["Si", 0.1819, 0.5184, 0.302]]}, "structure_after_r2scan": {"lattice_angstrom": [[12.229, -0.02, 0.031], [-0.02, 11.66, -0.097], [0.031, -0.097, 12.018]], "sites_fractional": [["O", 0.095, 0.5895, 0.3784], ["O", 0.7105, 0.2619, 0.0204], ["O", 0.2523, 0.0743, 0.0863], ["O", 0.8641, 0.0587, 0.9995], ["Al", 0.2296, 0.2597, 0.3265], ["O", 0.8847, 0.9894, 0.2139], ["Al", 0.5734, 0.0108, 0.395], ["O", 0.88, 0.8362, 0.0653], ["Al", 0.1186, 0.1269, 0.1286], ["N", 0.2975, 0.6025, 0.2967], ["O", 0.7209, 0.0007, 0.363], ["O", 0.2756, 0.6693, 0.8133], ["Si", 0.9555, 0.6713, 0.767], ["N", 0.3364, 0.0716, 0.6463], ["Al", 0.2128, 0.0698, 0.741], ["O", 0.1858, 0.1472, 0.8554], ["Al", 0.1108, 0.432, 0.7056], ["Al", 0.3059, 0.7112, 0.9578], ["Al", 0.2408, 0.1132, 0.5308], ["Al", 0.2351, 0.8783, 0.3618], ["Si", 0.5219, 0.1145, 0.8664], ["O", 0.9493, 0.4703, 0.9654], ["Si", 0.9183, 0.9689, 0.082], ["Al", 0.209, 0.9285, 0.063], ["O", 0.7693, 0.8178, 0.5122], ["Al", 0.1837, 0.2738, 0.9285], ["Si", 0.0244, 0.7013, 0.3544], ["O", 0.0177, 0.2514, 0.4734], ["Al", 0.1154, 0.6173, 0.1102], ["O", 0.1043, 0.2522, 0.0482], ["O", 0.4879, 0.6413, 0.4315], ["Al", 0.7618, 0.1402, 0.9356], ["O", 0.7452, 0.4752, 0.9792], ["N", 0.0059, 0.717, 0.2046], ["O", 0.3903, 0.4558, 0.4604], ["O", 0.1378, 0.4007, 0.8678], ["Si", 0.8499, 0.5663, 0.9728], ["Al", 0.3402, 0.5341, 0.7343], ["N", 0.0924, 0.2168, 0.2591], ["O", 0.4049, 0.8412, 0.5783], ["O", 0.4873, 0.4874, 0.2703], ["O", 0.9746, 0.8738, 0.5714], ["Si", 0.5953, 0.3109, 0.0833], ["Al", 0.4997, 0.4471, 0.5631], ["N", 0.513, 0.1904, 0.1177], ["O", 0.61, 0.4145, 0.4629], ["O", 0.3242, 0.2863, 0.9828], ["N", 0.0285, 0.5484, 0.7634], ["O", 0.4352, 0.7651, 0.9703], ["O", 0.0406, 0.7759, 0.7895], ["O", 0.5154, 0.3978, 0.0171], ["Al", 0.2715, 0.3836, 0.5111], ["Si", 0.517, 0.7749, 0.0746], ["O", 0.4988, 0.2549, 0.86], ["O", 0.8674, 0.1735, 0.327], ["O", 0.6032, 0.6721, 0.0691], ["N", 0.6668, 0.4066, 0.1742], ["O", 0.8817, 0.6933, 0.6582], ["N", 0.1225, 0.4803, 0.1789], ["Si", 0.4679, 0.1838, 0.2566], ["Si", 0.4288, 0.3576, 0.9206], ["Al", 0.7218, 0.8417, 0.3814], ["Si", 0.7936, 0.0721, 0.27], ["N", 0.0606, 0.9761, 0.1046], ["Si", 0.8868, 0.7726, 0.5491], ["O", 0.2257, 0.9073, 0.7193], ["Al", 0.5949, 0.4073, 0.3148], ["O", 0.0339, 0.0467, 0.3964], ["O", 0.353, 0.8031, 0.3588], ["N", 0.2304, 0.857, 0.2016], ["O", 0.0283, 0.3156, 0.6799], ["O", 0.4855, 0.0514, 0.2881], ["O", 0.9106, 0.3339, 0.1498], ["O", 0.8675, 0.655, 0.8729], ["Si", 0.4131, 0.5521, 0.3617], ["O", 0.5514, 0.2588, 0.3367], ["Al", 0.3692, 0.1557, 0.0473], ["Al", 0.0653, 0.9352, 0.4834], ["Al", 0.46, 0.7827, 0.4536], ["Si", 0.3188, 0.7307, 0.2202], ["O", 0.7756, 0.1845, 0.8044], ["N", 0.2415, 0.4517, 0.6439], ["O", 0.104, 0.6156, 0.968], ["Al", 0.5977, 0.0454, 0.094], ["Si", 0.017, 0.206, 0.6025], ["N", 0.0902, 0.8293, 0.3702], ["Al", 0.79, 0.1797, 0.6659], ["O", 0.7183, 0.2291, 0.5596], ["O", 0.5759, 0.8607, 0.408], ["Al", 0.0485, 0.3451, 0.1589], ["O", 0.4206, 0.0668, 0.9397], ["O", 0.7868, 0.7787, 0.266], ["O", 0.2192, 0.8402, 0.9439], ["Al", 0.4729, 0.1418, 0.6305], ["Si", 0.9981, 0.1731, 0.3618], ["O", 0.9242, 0.6931, 0.44], ["Al", 0.5982, 0.2572, 0.4945], ["O", 0.628, 0.0759, 0.9467], ["N", 0.8221, 0.6155, 0.1037], ["Si", 0.8653, 0.738, 0.1628], ["O", 0.9139, 0.1269, 0.6248], ["O", 0.493, 0.2927, 0.5974], ["Si", 0.0565, 0.5106, 0.894], ["O", 0.7048, 0.0997, 0.1773], ["Al", 0.1787, 0.7892, 0.8063], ["O", 0.4439, 0.7468, 0.1844], ["O", 0.5693, 0.9018, 0.0934], ["O", 0.3747, 0.4589, 0.8577], ["Al", 0.6778, 0.5561, 0.0966], ["N", 0.2231, 0.9573, 0.4953], ["O", 0.5438, 0.0798, 0.7403], ["Al", 0.0762, 0.8633, 0.2196], ["Al", 0.795, 0.3695, 0.0876], ["O", 0.2583, 0.6708, 0.0968], ["O", 0.4644, 0.5418, 0.6651], ["O", 0.1246, 0.1195, 0.6262], ["Si", 0.3103, 0.9288, 0.6077], ["O", 0.3418, 0.2239, 0.236], ["N", 0.2787, 0.2339, 0.4627], ["O", 0.2059, 0.4055, 0.3714], ["O", 0.5424, 0.1038, 0.5036], ["Si", 0.1815, 0.5186, 0.3004]]}, "run_times": ["r²SCAN and HSE06 on the channel's crystal in our DFT code (4 atoms): 11 s on 16 vCPUs (Intel Xeon).", "melt, quench and vibrations of the glass with PET-MAD, 6 runs (122 atoms): 1,473 to 1,569 s each on 4 vCPUs (Intel Xeon).", "r²SCAN relaxation of the glass in our DFT code, 6 runs (122 atoms): 117 to 403 s each on 16 vCPUs (AMD EPYC, Intel Xeon).", "levels of the glass in our DFT code, once with HSE06 and twice with dielectric-dependent PBE0, 6 runs (122 atoms): 204 to 504 s each on 16 vCPUs (Intel Xeon).", "melt and quench of the insulator on the channel with PET-MAD, 10 runs (311 atoms): 795 to 2,153 s each on 16 vCPUs (AMD EPYC, Intel Xeon).", "r²SCAN relaxation of the stack in our DFT code, 10 runs (401 atoms): 369 to 894 s each on 16 vCPUs (AMD EPYC, Intel Xeon)."]}